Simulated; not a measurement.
{"step": "Si3H8* + Cl* → SiH3SiH2SiH2* + HCl*", "face": "NiSi₂(111)", "about": "Part of a network of reactions for the thermal atomic layer deposition of NiSi2 on itself. The slab was cut from the crystal at rev-vdW-DF2's lattice (a = 5.437 Å), and is 10.9 Å thick, with its lowest 50% of atoms held and Si outermost. In rev-vdW-DF2 it had the lowest surface energy of 18 endings of 9 low-index faces that aren't polar, each in its smallest cell, at chemical potentials midway between those of the film's equilibria with its two neighbouring solids. In rev-vdW-DF2's tests of this slab with Cl, CO and an adatom, a finer k-mesh than the energies' moved an energy of adsorption by up to 0.02 eV (2.5%), a wider cell (where the site was the same) by 0.009 eV (1.1%), and more held layers by 0.01 eV (1.2%), where the percentages are of those energies' mean size.", "method": "Plane-wave PAW DFT in our DFT code. rev-vdW-DF2 made the structures and vibrations, from starts that learned potentials proposed, and r²SCAN+rVV10, optB88-vdW and RPBE are single points on those structures. optB88-vdW is close kin to rev-vdW-DF2, so their agreement shows little, and RPBE has no dispersion, so it binds large fragments too weakly. A star marks what is adsorbed. Each fragment is alone in its cell on a clean face, where a film that grows is crowded and rough. Energies are electronic, with no zero-point energy unless they say so. The slab is Ni36Si72, with its lowest 54 atoms held, in a cell of 1.15 nm² by 30 Å, with a dipole correction. Its k-mesh is 2×2 shifted for structures and 3×3 shifted for energies, which are extrapolated from a Gaussian smearing of 0.2 eV. Each energy had a search for lower electronic states. rev-vdW-DF2's also tested for a magnet, and the other methods have spin only where it found one. Wavenumbers are with the slab held still, so by the reduced mass the stretch of a bond to one of its atoms is too low, by up to about half where that atom is much the lighter. Reactants and products are each at their lowest found, and apart, from runs that aren't among those timed here. For a metal complex that any cycle doses, a whole silane, H2, O2, O3 and N2O, that is only among the forms in which it lands from the gas. Atoms count as bonded within 1.22 times the sum of their covalent radii plus 0.1 Å, and hollows of different stacking aren't told apart.", "search": "The learned potential PET-MAD began 36 scans and 80 guesses with the bonds half made, and refined the lowest. Another learned potential climbed from 32 copies of the lowest tops. DFT tried 3 of the lowest paths, and a lower one may exist. Moves between sites and conformers are taken to be faster than the step. One calculator jumped between all these structures, which is the likely cause of any warning on its trajectory's energy.", "known_errors": ["Against 15 barriers of small molecules on Ru, Rh, Ir and NiAl, derived from measurements (three are those of functionals that match molecular beams, one of them RPBE), the mean absolute error was 0.41 eV (46% of the mean size) in rev-vdW-DF2, 0.50 (55%) in r²SCAN+rVV10, 0.35 (39%) in optB88-vdW and 0.16 (18%) in RPBE. On average rev-vdW-DF2 put the 7 from the gas 0.56 eV (77%) too low, the 5 splittings on the surface 0.29 eV (31%) too low and the 3 recombinations 0.28 eV (22%) too high. In rev-vdW-DF2, 29 differences between them of over 0.2 eV (0.87 on average) were 58% off, and 86% had the right sign. So rev-vdW-DF2 missed our pass mark (0.2 eV and 25%, with differences under 50% off and 85% right in sign). RPBE met it. Trends between faces are barely tested. No measured case had a halogen, a precursor or a large ligand, or was on Mo or a silicide.", "A random 162 steps were searched again on PET-MAD alone, about three times as hard and from another seed. In rev-vdW-DF2 its top was over 0.1 eV lower (about 14% of a typical barrier) in 24, and that much higher in 11. Only 10 of the lower ones were converged saddles that lead to the products, and those were at most 0.5 eV lower.", "As a test of the program alone, VASP made r²SCAN+rVV10 single points on the same structures for 1099 steps of smaller fragments without spin. Its barriers differed from our DFT code's by a mean 0.004 eV (0.6% of their mean size), and by at most 0.03."], "outcome": "The top is a saddle that was converged on DFT's forces, with a negative curvature along its mode. DFT relaxations from its two sides gave the structures before and after it. Those could stop at 0.05 eV/Å, so either may be a shelf and no true minimum.", "top_above_the_reactants_eV": {"rev-vdW-DF2": 1.45, "r²SCAN+rVV10": 1.55, "optB88-vdW": 1.56, "RPBE": 1.59, "range": "0.14 eV, 9% of their mean size (0.11 eV without RPBE)"}, "reaction_energy_eV": {"rev-vdW-DF2": 0.67, "r²SCAN+rVV10": 0.68, "optB88-vdW": 0.74, "RPBE": 0.59, "range": "0.15 eV, 22% of their mean size (0.07 eV without RPBE)", "signs": "agree"}, "rates": {"about": "By transition-state theory, at kT/h over the highest in free energy of the top and the two sides, with no tunnelling, diffusion or count of equivalent paths. Where two fragments meet, a constant is per site, and is to be multiplied by both coverages. The adsorbate's atoms vibrate harmonically on a rigid slab, with imaginary modes and those under 50 cm⁻¹ raised to that, which understates the entropy of what is loosely bound.", "°C": [200, 300, 400], "forward": {"rev-vdW-DF2_zero_point_change_to_the_top_eV": -0.12, "rev-vdW-DF2_prefactor_over_the_top_at_300_°C_per_s": "1.5e+12", "log10_rate_constant_per_s": {"rev-vdW-DF2": [-2.0, 0.5, 2.3], "r²SCAN+rVV10": [-3.1, -0.4, 1.6], "optB88-vdW": [-3.2, -0.4, 1.5], "RPBE": [-3.5, -0.7, 1.3], "range": [1.5, 1.2, 1.0], "range_without_RPBE": [1.2, 0.9, 0.8]}}, "backward": {"rev-vdW-DF2_zero_point_change_to_the_top_eV": -0.09, "rev-vdW-DF2_prefactor_over_the_top_at_300_°C_per_s": "4.0e+11", "log10_rate_constant_per_s": {"rev-vdW-DF2": [4.2, 5.5, 6.4], "r²SCAN+rVV10": [3.3, 4.7, 5.8], "optB88-vdW": [3.8, 5.2, 6.1], "RPBE": [1.9, 3.6, 4.8], "range": [2.3, 1.9, 1.6], "range_without_RPBE": [0.9, 0.8, 0.6]}}}, "in_rev-vdW-DF2": {"apart": {"Si3H8*": "no bond to the slab", "Cl*": "Cl to 1 Si", "HCl*": "no bond to the slab", "SiH3SiH2SiH2*": "Si to 1 Si"}, "along_the_path": {"before": {"eV_against_the_top_on_the_structures_mesh": -1.46, "parting_Si8–H9_Å": 1.5, "forming_H9–Cl12_Å": 3.62, "bonded": "Cl to 1 Si"}, "top": {"eV_against_the_top_on_the_structures_mesh": 0.0, "parting_Si8–H9_Å": 1.87, "forming_H9–Cl12_Å": 1.59, "bonded": "Si to 1 Si; Cl to 1 Si"}, "after": {"eV_against_the_top_on_the_structures_mesh": -0.82, "parting_Si8–H9_Å": 4.28, "forming_H9–Cl12_Å": 1.31, "bonded": "Si to 1 Si"}}, "at_the_top": {"bonds_to_the_slab_Å": {"Si8–Si(s)": [2.52], "Cl12–Si(s)": [2.48]}, "own_bonds_Å": {"Si1–H2": 1.5, "Si1–H3": 1.49, "Si1–H4": 1.5, "Si1–Si5": 2.36, "Si5–H6": 1.5, "Si5–H7": 1.5, "Si5–Si8": 2.37, "Si8–H9": 1.87, "Si8–H10": 1.51, "Si8–H11": 1.5, "H9–Cl12": 1.59}, "bader_charge_e": -0.3, "bader_charges_e": {"Si1": 1.96, "Si5": 1.29, "Si8": 1.25, "Cl12": -0.45}, "work_function_eV": {"clean": 4.74, "with_it": 4.63}, "largest_move_of_a_slab_atom_Å": 0.08, "wavenumbers_cm-1": "851i 26 44 58 66 72 88 101 124 144 192 231 333 365 406 435 468 497 560 611 626 655 711 795 836 879 895 900 908 2045 2107 2109 2129 2133 2144 2150", "structure_Å": "Si1 0.00 0.00 3.70; H2 -1.30 0.50 3.16; H3 0.41 -1.20 2.91; H4 -0.20 -0.39 5.13; Si5 1.67 1.66 3.56; H6 2.87 1.11 2.86; H7 2.09 2.09 4.93; Si8 0.88 3.59 2.43; H9 2.64 3.95 1.91; H10 -0.51 3.26 1.95; H11 0.75 4.77 3.35; Cl12 4.18 4.04 2.31; Si(s) 1.34 4.19 0.03; Si(s) 5.09 4.19 0.02"}}, "notes": ["Si3H8* is taken as it lands from the gas, with no full bond from its Si to the slab. A form with one may be much lower, and may be the one in which it lands on another face."], "run_times": ["a search for a fragment's poses with the learned potential PET-MAD (119 atoms): 942 s on 16 vCPUs (AMD EPYC).", "a search for a step's saddles with the learned potential PET-MAD (120 atoms): 4,184 s on 16 vCPUs (AMD EPYC).", "rev-vdW-DF2 search for a saddle and its ends in our DFT code, with the learned potential PET-MAD choosing the steps, 2 runs (120 atoms): 586 to 1,000 s each on 16 vCPUs (AMD EPYC).", "rev-vdW-DF2 relaxation of a slab in our DFT code (108 atoms): 33 s on 16 vCPUs (AMD EPYC).", "rev-vdW-DF2 single point on a slab in our DFT code, with a search for lower electronic states, 3 runs (108 to 120 atoms): 26 to 335 s each on 16 vCPUs (AMD EPYC).", "r²SCAN+rVV10 single point on a slab in our DFT code, with a search for lower electronic states, 2 runs (108 to 120 atoms): 154 to 181 s each on 16 vCPUs (AMD EPYC).", "optB88-vdW single point on a slab in our DFT code, with a search for lower electronic states, 2 runs (108 to 120 atoms): 47 to 218 s each on 16 vCPUs (AMD EPYC, Intel Xeon).", "RPBE single point on a slab in our DFT code, with a search for lower electronic states, 2 runs (108 to 120 atoms): 34 to 178 s each on 16 vCPUs (AMD EPYC, Intel Xeon).", "searches for saddles and their ends with a learned potential, and not DFT (120 atoms): 12 s on one shared H100.", "rev-vdW-DF2 force constants of an adsorbate by finite differences in our DFT code, 2 runs (120 atoms): 552 to 571 s each on 16 vCPUs (AMD EPYC)."]}